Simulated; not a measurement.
{"formula": "V5Ir4Pd", "space_group": "P4/mmm", "property": "Mössbauer parameters", "of": {"nucleus": "193Ir"}, "method": {"name": "r²SCAN", "program": "dft", "known_error": "These runs use the DFT code's usual PAW data, as the ground state did."}, "notes": ["The hyperfine field rests on the calculated magnetic order, leaves out its orbital and dipolar parts, which can be as large, and isn't given as a value. It has hardly been tested at this nucleus, and may be several times off.", "Spin–orbit coupling is left out, which can move the gradients at and beside Ir. In our tests it moved some heavy elements' by next to nothing, and Bi's in Bi₂Se₃ by over half.", "The gradients are those of the magnetic state, whose order, uneven filling of the orbitals or slight distortion can give a site a gradient or an asymmetry that the structure's symmetry forbids.", "The remaining notes are on the crystal's structure and ground state.", "r²SCAN can give a metal moments that are too large, or that the real one lacks, and can choose the wrong order."], "values": {"sites": {"Ir1": {"isomer_shift_mm_per_s": 1.36, "quadrupole_splitting_mm_per_s": 2.05, "Vzz_1e21_V_per_m2": 13.3, "asymmetry": 0, "Vzz_axis": "along c", "contact_hyperfine_field_T": null}, "Ir2": {"isomer_shift_mm_per_s": 1.41, "quadrupole_splitting_mm_per_s": 1.62, "Vzz_1e21_V_per_m2": 10.5, "asymmetry": 0, "Vzz_axis": "along c", "contact_hyperfine_field_T": null}}, "mean_isomer_shift_mm_per_s": 1.38}, "structure": {"cell": {"a": 2.733, "c": 18.434}, "sites": [["V", "1a", 0, 0, 0], ["V", "2g", 0, 0, 0.1981], ["V", "2g", 0, 0, 0.3947], ["Ir", "2h", 0.5, 0.5, 0.0986], ["Ir", "2h", 0.5, 0.5, 0.2967], ["Pd", "1d", 0.5, 0.5, 0.5]], "relaxed_in": "r²SCAN", "starting_structure": "a calculated one from the Alexandria database"}, "ground_state": {"method": "r²SCAN", "program": "dft", "energy_above_hull_meV_per_atom": 66, "magnetic_order": "antiferromagnetic"}, "notes_on_the_results": {"notes": ["The parameters are for atoms at rest. Velocities are for the γ ray of 73 keV. The splitting has the sign of eQVzz, for the ground level's tabulated quadrupole moment Q of +751 mb (Stone, IAEA, INDC(NDS)-0833, 2021). A site's number counts its element's sites in the structure's order.", "At Ir1 the calculation gives a contact hyperfine field of zero.", "At Ir2 the calculation gives a contact hyperfine field of zero.", "By Löwdin's projections in the DFT code, Ir1's d orbitals hold 7.95 electrons, and dxy + dx²−y² − (dxz + dyz)/2 − dz² is −0.04, with z along the axis of Vzz; Ir2's d orbitals hold 7.93 electrons, and dxy + dx²−y² − (dxz + dyz)/2 − dz² is 0.00, with z along the axis of Vzz. These counts move charge from anions to cations, so they compare only between sites with like neighbours, and to about 0.03 electron. A positive imbalance makes Vzz more positive, but uneven p orbitals, which aren't counted, often outweigh it.", "The isomer shift is against Ir metal, from the density at the nucleus by a straight line that is fitted to the measured shifts of 7 sites. So few sites make the known error itself unsure, and five of them are complex ions, which we calculated in salts of our own choice."]}, "run_times": {"this_property": ["r²SCAN single point with electric field gradients (20 atoms, 676 k-points, spin-polarised): 71 s on 16 vCPUs (AMD EPYC).", "r²SCAN single point with electric field gradients on a coarser k-mesh as a check (20 atoms, 324 k-points, spin-polarised): 7.7 min on 4 vCPUs (Intel Xeon).", "r²SCAN single point (20 atoms, 392 k-points, spin-polarised): 83 s on 16 vCPUs (Intel Xeon).", "Together these used 72 vCPU-minutes."]}}